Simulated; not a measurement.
{"formula": "KCoTaS3", "space_group": "P2_1/m", "property": "electric field gradients and quadrupole couplings", "method": {"name": "r²SCAN", "program": "dft", "known_error": "In our tests on 74 crystals, none a known magnet or with a U, 83 quadrupole couplings lay typically 10% from the measured ones, but small ones can be far off, and in four salts with nearly degenerate d orbitals Fe's Mössbauer splittings were mostly 1.6 to 3 times too large."}, "notes": ["The gradients are for atoms at rest. Vzz is the tensor's principal value of largest size. A coupling is the size of eQVzz/h, for the isotope's tabulated quadrupole moment Q (Stone, IAEA, INDC(NDS)-0833, 2021). A site's number counts its element's sites in the structure's order.", "Spin–orbit coupling is left out, which can move the gradients at and beside Ta. In our tests it moved some heavy elements' by next to nothing, and Bi's in Bi₂Se₃ by over half.", "The gradients are those of the magnetic state, whose order, uneven filling of the orbitals or slight distortion can give a site a gradient or an asymmetry that the structure's symmetry forbids. Where it makes a site's atoms differ, the largest is given. An NQR line leaves out the hyperfine field of that order, which would split it.", "The remaining notes are on the crystal's structure and ground state.", "Without a U, r²SCAN can turn an insulating sulfide or selenide with moments into a metal, as r²SCAN did GaV₄S₈ in our tests, though most such metals had no gap in HSE06 either.", "r²SCAN can give a metal moments that are too large, or that the real one lacks, and can choose the wrong order.", "r²SCAN puts the magnetic metals Cr, Fe and Co too low in energy beside many of their compounds, so this crystal's energy above the hull may be too high."], "caution": "Some of these results are doubtful; see the notes after them.", "values": {"sites": {"K": {"Vzz_1e21_V_per_m2": -1.91, "asymmetry": 0.34, "isotope": "39K", "quadrupole_coupling_size_MHz": 2.78, "highest_NQR_line_MHz": 1.42}, "Co": {"Vzz_1e21_V_per_m2": 3.86, "asymmetry": 0.5, "Vzz_axis": "at 39° to its shortest bond (to S)", "isotope": "59Co", "quadrupole_coupling_size_MHz": 39.2, "highest_NQR_line_MHz": 8.19}, "Ta": {"Vzz_1e21_V_per_m2": -11.5, "asymmetry": 0.27, "isotope": "181Ta", "quadrupole_coupling_size_MHz": 878, "highest_NQR_line_MHz": 187}, "S1": {"Vzz_1e21_V_per_m2": 3.43, "asymmetry": 0.78, "isotope": "33S", "quadrupole_coupling_size_MHz": 5.75, "highest_NQR_line_MHz": 3.16}, "S2": {"Vzz_1e21_V_per_m2": -3.14, "asymmetry": 0.08, "isotope": "33S", "quadrupole_coupling_size_MHz": 5.27, "highest_NQR_line_MHz": 2.64}, "S3": {"Vzz_1e21_V_per_m2": -4.59, "asymmetry": 0.15, "isotope": "33S", "quadrupole_coupling_size_MHz": 7.7, "highest_NQR_line_MHz": 3.87}}}, "structure": {"cell": {"a": 8.371, "b": 3.515, "c": 9.143, "beta": 114.48}, "sites": [["K", "2e", 0.2371, 0.25, 0.2568], ["Co", "2e", 0.085, 0.25, 0.6055], ["Ta", "2e", 0.6995, 0.25, 0.173], ["S", "2e", 0.1116, 0.25, 0.8598], ["S", "2e", 0.5327, 0.25, 0.8623], ["S", "2e", 0.7805, 0.25, 0.4565]], "relaxed_in": "r²SCAN", "starting_structure": "a calculated one from the Alexandria database"}, "ground_state": {"method": "r²SCAN", "program": "dft", "energy_above_hull_meV_per_atom": 18, "magnetic_order": "ferromagnetic", "kind_of_order_is_decided_in_this_method": false}, "notes_on_the_results": {"notes": ["By Löwdin's projections, Co's d orbitals hold 7.85 electrons, and dxy + dx²−y² − (dxz + dyz)/2 − dz² is +0.12, with z along the axis of Vzz. These counts move charge from anions to cations, so they compare only between sites with like neighbours, and to about 0.03 electron. A positive imbalance makes Vzz more positive, but uneven p orbitals, which aren't counted, often outweigh it.", "At K, Ta, S1, S2 and S3, a coarser mesh of k-points may change the gradient by up to a quarter, or by 0.04 × 10²¹ V/m² where it is small.", "The remaining notes are on the crystal's structure and ground state.", "The magnetic order is undecided, since the lowest states are too close to rank with confidence."]}, "run_times": {"this_property": ["r²SCAN single point with electric field gradients, 2 runs (12 atoms, spin-polarised): 49 s (756 k-points) and 91 s (378 k-points) on 16 vCPUs.", "r²SCAN single point (12 atoms, 400 k-points, spin-polarised): 1.9 min on 16 vCPUs (Intel Xeon).", "Together these used 68 vCPU-minutes."]}}